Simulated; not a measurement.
{"formula": "MgCrRh4In2", "space_group": "P4/mmm", "property": "relaxed structure and formation energy", "method": {"name": "r²SCAN", "program": "dft", "known_error": "On magnetic metals in our tests, it missed measured formation enthalpies by 0.08 eV per atom and volumes by 2% on average. Its competing phases and elements may have used any of our builds. Put on one zero, their energies agreed within 0.13 meV per atom in nine of ten, but about one magnetic run in fifty ended in another state."}, "notes": ["A learned potential took the relaxation's first steps, and DFT finished it. No distortion of lower symmetry was looked for, except any that an order of spins or orbitals brings, so the crystal may be unstable against one.", "The hull is built from a list of measured and predicted phases of these elements, in the same method. Most of those were relaxed by a learned potential and then loosely by DFT, which in a few left the potential's cell as it was.", "In our tests the cohesive energies of 22 transition metals missed by 0.4 eV per atom on average, and a compound carries its elements' errors in proportion.", "The states at the Fermi level are averaged over about 0.1 eV.", "A label such as In1 counts that element's sites, in the structure's order.", "Our list of phases has no other structure of this formula, so none was compared.", "r²SCAN puts the magnetic metals Cr, Fe and Co too low in energy beside many of their compounds, so one that has been made can seem unstable, most of all where that element is among its competing phases. In our tests, the formation energies of CoSb, Co₂P, Zr₂Co, HfCo₂, FeGe, FeSi and Cr₃Si lay about 0.1 to 0.2 eV per atom above measured ones, but those of Pt's alloys with Cr or Fe (CrPt₃, FePt, FePt₃ and Fe₃Pt) lay about as far below.", "r²SCAN can give a metal moments that are too large, or that the real one lacks, and can choose the wrong order."], "structure": {"cell": {"a": 4.427, "c": 6.267}, "sites": [["Mg", "1a", 0, 0, 0], ["Cr", "1d", 0.5, 0.5, 0.5], ["Rh", "4i", 0, 0.5, 0.2555], ["In", "1b", 0, 0, 0.5], ["In", "1c", 0.5, 0.5, 0]], "relaxed_in": "r²SCAN", "before_relaxation": {"source": "a calculated one from the Open Quantum Materials Database", "space_group": "P4/mmm", "cell": {"a": 4.463, "c": 6.293}, "sites": [["Mg", "1a", 0, 0, 0], ["Cr", "1d", 0.5, 0.5, 0.5], ["Rh", "4i", 0, 0.5, 0.2565], ["In", "1b", 0, 0, 0.5], ["In", "1c", 0.5, 0.5, 0]]}}, "values": {"formation_energy_eV_per_atom": -0.472, "energy_above_hull_meV_per_atom": 18, "cohesive_energy_eV_per_atom": 4.44, "band_gap_eV": 0.0, "states_at_fermi_level_per_eV_per_atom": 0.63, "unenhanced_sommerfeld_coefficient_mJ_per_K2_per_mol_of_atoms": 1.49, "density_g_per_cm3": 9.7, "volume_Å3_per_atom": 15.35, "magnetic_order": "antiferromagnetic", "kind_of_order_is_decided_in_this_method": true, "net_moment_μB_per_formula_unit": 0.0, "dimensions_of_bonding": 3, "is_polar": false, "nearest_neighbours_Å": {"Cr–Rh": 2.69, "Rh–In": 2.69, "Mg–Rh": 2.73}, "neighbours": {"Mg": "8 Rh at 2.73 Å and 6 In at 3.13 Å", "Cr": "8 Rh at 2.69 Å and 6 In at 3.13 Å", "Rh": "2 Cr at 2.69 Å, 4 In (2 at 2.69 and 2 at 2.73 Å), 2 Mg at 2.73 Å and 6 Rh (1 at 3.06, 4 at 3.13 and 1 at 3.20 Å)", "In1": "8 Rh at 2.69 Å, 4 Cr at 3.13 Å and 2 Mg at 3.13 Å", "In2": "8 Rh at 2.73 Å, 4 Mg at 3.13 Å and 2 Cr at 3.13 Å"}, "lowest_mixture_of_other_formulas": [{"formula": "MgRh3In2", "space_group": "P-3m1", "share_of_atoms": 0.75, "formation_energy_eV_per_atom": -0.603, "structure_is_by_analogy": true}, {"formula": "CrRh", "space_group": "P4/mmm", "share_of_atoms": 0.25, "formation_energy_eV_per_atom": -0.15, "structure_is_by_analogy": true}], "energy_above_that_mixture_meV_per_atom": 18}, "notes_on_the_results": {"notes": ["The formation energy is relative to hcp Mg, antiferromagnetic bcc Cr, fcc Rh and tetragonal In."]}, "run_times": {"relaxation_and_ground_state": ["The learned potential PET-OMat, first guess at the structure, which DFT may not use (8 atoms): 8 s on 4 vCPUs (Intel Xeon).", "r²SCAN single point, 8 runs: from 8 s (8 atoms, 72 k-points, spin-polarised) to 21 s (8 atoms, 720 k-points, spin-polarised) on 4 vCPUs (AMD EPYC), summing to 1.8 min.", "r²SCAN single point, 6 runs (16 atoms, spin-polarised): from 9 s (200 k-points, light settings) to 30 s (360 k-points) on 16 vCPUs (AMD EPYC), summing to 97 s.", "r²SCAN relaxation, 2 runs (spin-polarised): 10 s (8 atoms, 294 k-points, 7 steps) and 23 s (16 atoms, 144 k-points, 5 steps) on 16 vCPUs (AMD EPYC).", "r²SCAN single point with band energies (16 atoms, 360 k-points, bands at 180 k-points, spin-polarised): 62 s on 16 vCPUs (AMD EPYC).", "Together these used 59 vCPU-minutes."]}}